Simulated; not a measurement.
{"formula": "FeTiF6", "space_group": "P-1", "property": "effective masses", "method": {"name": "r²SCAN+U without spin–orbit coupling or phonons, as the bare bands' conductivity masses, averaged over each edge's carriers at 300 K", "program": "The DFT code and BoltzTraP2 26.3.1"}, "notes": ["A carrier's mass is the harmonic mean over directions.", "The distance to the next band is the least at one k-point, among the states within 0.1 eV of the edge.", "The moments are held in their order, which a real crystal may have lost at 300 K. Another order, even of nearly the same energy, can halve or double a heavy mass.", "Values are capped at 50 mₑ. A heavier mass is only rough, and the interpolation's noise can make it far too light.", "These masses can depend strongly on the U, and with the same U two codes differed by a quarter in one of our tests. Real carriers in such a crystal may hop as small polarons, which are left out.", "The remaining notes are on the crystal's structure and ground state.", "In our tests on five chlorides and bromides, the gap in r²SCAN with a U was up to 1.5 eV too narrow. We have tested no fluoride, whose gap may be several eV too narrow.", "r²SCAN+U can choose the wrong magnetic order, or give one to a crystal that really has none.", "With a U, an order of the d orbitals can distort a crystal far more than it really does."], "caution": "Some of these results are doubtful; see the notes after them.", "values": {"electron_mass_mₑ": 33, "electron_masses_by_direction_mₑ": {"at 24° from c": 19, "at 23° from b": 38, "at 2° from the normal to the bc plane": "over 50"}, "electron_density_of_states_mass_mₑ": 22, "effective_density_of_conduction_states_at_300_K_per_cm3": 2.6e+21, "distance_to_the_next_conduction_band_of_its_spin_eV": 0.0, "hole_mass_mₑ": 25, "hole_masses_by_direction_mₑ": {"at 34° from the normal to the ab plane": 8.3, "at 29° from a": "over 50", "normal to the ac plane": "over 50"}, "hole_density_of_states_mass_mₑ": 21, "effective_density_of_valence_states_at_300_K_per_cm3": 2.4e+21, "distance_to_the_next_valence_band_of_its_spin_eV": 2.07}, "structure": {"cell": {"a": 5.184, "b": 5.191, "c": 5.481, "alpha": 90.61, "beta": 118.04, "gamma": 119.42}, "sites": [["Fe", "1a", 0, 0, 0], ["Ti", "1g", 0, 0.5, 0.5], ["F", "2i", 0.1026, 0.8451, 0.7399], ["F", "2i", 0.1081, 0.7374, 0.267], ["F", "2i", 0.471, 0.6286, 0.7366]], "relaxed_in": "r²SCAN+U (U = 2.5 eV on Fe and 1.4 eV on Ti)", "starting_structure": "a calculated one, made by putting other elements into a structure from the Materials Project or the Crystallography Open Database and relaxing it with the learned potential PET-OMat"}, "ground_state": {"method": "r²SCAN+U", "program": "dft", "energy_above_hull_meV_per_atom": 0, "magnetic_order": "antiferromagnetic"}, "notes_on_the_results": {"notes": ["Electrons: 18.6 mₑ at 24° from c, 37.6 at 23° from b and 93 at 2° from the normal to the bc plane, with a harmonic mean of 32.9. Their density-of-states mass, with all bands and valleys, is 21.9 mₑ. At the edge's own wavevector, the next band of its spin lies 0.06 eV higher. Among the states within 0.1 eV of the edge, that vertical distance falls to zero.", "Holes: 8.30 mₑ at 34° from the normal to the ab plane, 590 at 29° from a and 18000 normal to the ac plane, with a harmonic mean of 24.5. Their density-of-states mass, with all bands and valleys, is 21.1 mₑ. At the edge's own wavevector, the next band of its spin lies 2.08 eV lower. Among the states within 0.1 eV of the edge, that vertical distance falls to about 2.07 eV.", "The magnetic cell is twice as large as the crystal's primitive cell. That folds the bands, so the next band can be the same one, brought from another wavevector.", "A check of the slopes at some points suggests that the interpolation makes the electrons about 10% too heavy.", "The remaining notes are on the crystal's structure and ground state.", "The crystal's relaxation began in space group R-3 with 8 atoms in the primitive cell, and didn't keep that symmetry."], "on_the_method": {"known_error": "We have no test on magnets or on bands as narrow as its electrons' and holes', whose masses depend strongly on the functional and the U, and whose real carriers often hop as small polarons."}}, "run_times": {"this_property": ["r²SCAN+U single point with band energies, 4 runs (16 atoms, 196 k-points, spin-polarised): from 33 s (bands at 132 k-points) to 54 s (bands at 320 k-points) on 16 vCPUs (AMD EPYC), summing to 3.0 min.", "BoltzTraP2, band interpolation and Boltzmann transport (16 atoms, 14 bands, 216 irreducible k-points): 9 s on 4 vCPUs (AMD EPYC).", "Together these used 49 vCPU-minutes."]}}